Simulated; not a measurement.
{"formula": "MgCd3O4", "space_group": "Pmmm", "property": "point defect", "of": {"defect": "Gd on Cd's site", "site": ["Cd", "2t", 0.5, 0.5, 0.2448]}, "method": {"name": "r²SCAN supercell at one k-point, searched from several starting structures in PBEsol, relaxed in VASP, given its energies by single points in our DFT code, corrected for its size, and set against HSE06's band edges, with the 4f electrons of Gd held in the core, as many as Gd³⁺ has, but only in VASP", "program": "VASP 6.6.1 for the supercells' structures, with our DFT code for their energies, our DFT code for the band edges and the permittivity, and pydefect 0.10.1 for the correction", "known_error": "This sort of defect wasn't checked systematically, but donors' levels deeper than 0.1 eV were 0.4 eV from measured ones on average, and anion vacancies' 0.6 eV; any level at which the 4f shell of Gd gains or loses an electron is missing, and so is any charge that needs one; formation energies were 0.5 eV off for Schottky and Frenkel pairs, nearly all in halides, and a like calculation of neutral oxygen vacancies was 0.8 eV off. All those tests but the oxygen vacancies' had VASP's energies for the supercells, and not our DFT code's. The cells weren't relaxed again in our DFT code, which would usually change the energies only slightly."}, "notes": ["Charges from +1 to −1 were calculated, in a supercell of 80 atoms whose images lie 10.3 Å apart. There, at one mean-value k-point, away from Γ, VASP relaxed eleven defect structures with PBEsol, and then, with r²SCAN, the best at each charge that the defect held. A relaxation stops, often at its first step in the second functional, once it is predicted to gain under 4 meV more in the first or 8 meV in the second, and that gain is counted. One that runs out of steps may have up to 50 meV left. The size correction (after Kumagai and Oba) uses a static permittivity of 17 to 71 by axis. Of two sites it is on the one that is lowest at a charge of +1, by 0.17 eV in PBEsol. Its other charges were started only there, and on another site its levels may differ.", "Only the nearest neighbours are listed, so longer bonds may be left out.", "The remaining notes are on the crystal's structure and ground state.", "The gap of an oxide of Zn, Cd, In or tetravalent Sn in r²SCAN is often half the real one."], "caution": "Some of these results are doubtful; see the notes after them.", "values": {"host_band_gap_eV": 1.29, "stable_charges": [1, 0], "further_charges_may_be_stable": true, "transition_levels": [{"charges": "+1/0", "above_valence_band_eV": 1.28, "below_conduction_band_eV": 0.0, "kind": "shallow donor"}], "formation_energy_with_fermi_level_at_valence_band_top_eV": {"+1": -1.52, "0": -0.23}, "formation_energy_with_fermi_level_in_mid_gap_eV": -0.88, "growth_for_these_energies": {"favours_the_defect": "most", "chemical_potentials_from_elements_at_0_K_eV": {"Gd": -5.53, "Cd": 0.0}, "in_equilibrium_with": ["the phases into which the crystal would decompose, in its place", "elemental Cd", "solid CdO from the Materials Project", "solid Gd₂O₃ from the Materials Project"]}}, "structure": {"cell": {"a": 3.233, "b": 4.614, "c": 6.56}, "sites": [["Mg", "1a", 0, 0, 0], ["Cd", "1c", 0, 0, 0.5], ["Cd", "2t", 0.5, 0.5, 0.2448], ["O", "1e", 0, 0.5, 0], ["O", "1g", 0, 0.5, 0.5], ["O", "2s", 0.5, 0, 0.2247]], "relaxed_in": "r²SCAN", "starting_structure": "a calculated one from the Open Quantum Materials Database"}, "ground_state": {"method": "r²SCAN", "program": "our DFT code", "energy_above_hull_meV_per_atom": 66, "magnetic_order": "none"}, "notes_on_the_results": {"notes": ["Its formation energy is below zero at every Fermi level, so either the crystal takes up this defect in bulk, or a competing phase that would limit it isn't listed.", "Aligned by the mean electrostatic potential, HSE06's valence-band top lies 0.72 eV below r²SCAN's, and its conduction-band bottom 0.12 eV above r²SCAN's, whose gap is 0.44 eV with the supercell's settings. Unless it is said below, a deep level stays put while those edges move, so its depth changes by that edge's shift.", "The formation energies and levels are from single points in our DFT code with r²SCAN, at the same k-point, on the structures that VASP relaxed: the perfect cell's and the defect's at a charge of +1. The elements' energies are our DFT code's too, as the chemical potentials are. The structures, the spins, the orbitals that decide which states count and the band masses are VASP's. So are r²SCAN's own gap and band edges above. In our DFT code, Gd's seven 4f electrons are in the valence, with their spins parallel to any others.", "The level (+1/0) is shallow: no deeper state of its electron was found by a search that began in PBEsol, and a hydrogen-like model with a calculated band mass of 0.19 free-electron masses binds it by under 0.01 eV.", "At a charge of +1, it has 6 O at 2.23 to 2.32 Å, where Cd had 6 O at 2.28 to 2.33 Å.", "These energies put the crystal 66 meV per atom above its competing phases of other formulas, so it is taken as level with them, which narrows the chemical potentials' range or fixes them.", "In VASP the 4f electrons of Gd are held in the core, so any band edge, level or trapping that they would bring is left out. At a charge of −1 the extra electrons spread widely from each of the search's usual starting structures that settled in PBEsol, whose conduction band lies too low. So four distorted starting structures were relaxed again at a k-point where that band lies 1.06 eV higher. None gave a settled structure with those electrons localised in the gap. A DX centre isn't ruled out.", "O₂ is taken as no richer than at 1000 K and 1 bar, and all else is at 0 K. No growth is in equilibrium with so unstable a crystal. Its own atoms' chemical potentials are on average 0.07 eV higher than those that are used, and one element's may be many times that, which would shift the formation energies, but not the levels.", "Another form of this crystal is 5 meV per atom lower, so this one may be unstable to a distortion that this supercell can't hold."]}, "run_times": {"this_property": ["Our DFT code, r²SCAN single point (8 atoms, 96 k-points): 7 s on 4 vCPUs (Intel Xeon).", "Our DFT code, HSE06 single point with band energies (8 atoms, 144 k-points, bands at 3 k-points): 56 s on 16 vCPUs (Intel Xeon).", "Our DFT code, r²SCAN single point with band energies (8 atoms, 250 k-points, bands at 4 k-points): 12 s on 4 vCPUs (Intel Xeon).", "Our DFT code, r²SCAN DFPT Γ-point phonons, permittivity and Born charges with their ground state (8 atoms, 360 k-points, further k-points of its own for the field's response): 77 s on 16 vCPUs (Intel Xeon).", "Our DFT code, r²SCAN DFPT Γ-point phonons with their ground state (8 atoms, 1,540 k-points): 74 s on 16 vCPUs (Intel Xeon).", "pydefect, finite-size charge corrections, 10 runs: 2 to 3 s each on 4 vCPUs (AMD EPYC), summing to 28 s.", "Our DFT code, r²SCAN single point, 2 runs (80 atoms, 1 k-point): 55 s and 67 s (spin-polarised, charged cell) on 4 vCPUs (Intel Xeon).", "Its runs, timed or not, include those on the perfect crystal, and any on an element, but not those behind its hull of competing phases."]}}